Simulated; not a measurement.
{"formula": "Hf5Mn4Ni", "space_group": "P4/mmm", "property": "electric field gradients and quadrupole couplings", "method": {"name": "r²SCAN", "program": "our DFT code", "known_error": "In our tests on 74 crystals, none a known magnet or with a U, 83 quadrupole couplings lay typically 10% from the measured ones, but small ones can be far off, and in four salts with nearly degenerate d orbitals Fe's Mössbauer splittings were mostly 1.6 to 3 times too large."}, "notes": ["The gradients are for atoms at rest. Vzz is the tensor's principal value of largest size. A coupling is the size of eQVzz/h, for the isotope's tabulated quadrupole moment Q (Stone, IAEA, INDC(NDS)-0833, 2021). A site's number counts its element's sites in the structure's order.", "Spin–orbit coupling is left out, which can move the gradients at and beside Hf. In our tests it moved some heavy elements' by next to nothing, and Bi's in Bi₂Se₃ by over half.", "The gradient at Ni is less sure than the known error says. In our repeats of gradients over 0.3 × 10²¹ V/m² that passed our other checks, our DFT code's and VASP's sizes differed by over a quarter at 17 of 48 sites of Ni and 12 of 44 of Ir, against 4% of all others.", "The gradients are those of the magnetic state, whose order, uneven filling of the orbitals or slight distortion can give a site a gradient or an asymmetry that the structure's symmetry forbids. Where it makes a site's atoms differ, the largest is given. An NQR line leaves out the hyperfine field of that order, which would split it.", "The remaining notes are on the crystal's structure and ground state.", "r²SCAN can give a metal moments that are too large, or that the real one lacks, and can choose the wrong order.", "r²SCAN's large moments on Mn made several metals' volumes over 5% too large in our tests."], "caution": "Some of these results are doubtful; see the notes after them.", "structure": {"cell": {"a": 3.169, "c": 16.518}, "sites": [["Hf", "1a", 0, 0, 0], ["Hf", "2g", 0, 0, 0.2191], ["Hf", "2g", 0, 0, 0.4033], ["Mn", "2h", 0.5, 0.5, 0.1115], ["Mn", "2h", 0.5, 0.5, 0.313], ["Ni", "1d", 0.5, 0.5, 0.5]], "relaxed_in": "r²SCAN", "starting_structure": "a calculated one from the Alexandria database"}, "values": {"sites": {"Hf1": {"Vzz_1e21_V_per_m2": -4.11, "asymmetry": 0.0, "isotope": "177Hf", "quadrupole_coupling_size_MHz": 335, "highest_NQR_line_MHz": 71.7}, "Hf2": {"Vzz_1e21_V_per_m2": 2.96, "asymmetry": 0.0, "isotope": "177Hf", "quadrupole_coupling_size_MHz": 241, "highest_NQR_line_MHz": 51.6}, "Hf3": {"Vzz_1e21_V_per_m2": 7.48, "asymmetry": 0.0, "isotope": "177Hf", "quadrupole_coupling_size_MHz": 610, "highest_NQR_line_MHz": 131}, "Mn1": {"Vzz_1e21_V_per_m2": -0.94, "asymmetry": 0.0, "Vzz_axis": "along c", "isotope": "55Mn", "quadrupole_coupling_size_MHz": 7.5, "highest_NQR_line_MHz": 2.25}, "Mn2": {"Vzz_1e21_V_per_m2": 1.76, "asymmetry": 0.0, "Vzz_axis": "along c", "isotope": "55Mn", "quadrupole_coupling_size_MHz": 14.1, "highest_NQR_line_MHz": 4.22}, "Ni": {"Vzz_1e21_V_per_m2": -2.07, "asymmetry": 0.0, "isotope": "61Ni", "quadrupole_coupling_size_MHz": 8.11, "highest_NQR_line_MHz": 4.05}}}, "ground_state": {"method": "r²SCAN", "program": "our DFT code", "energy_above_hull_meV_per_atom": 110, "magnetic_order": "antiferromagnetic", "kind_of_order_is_decided_in_this_method": false}, "notes_on_the_results": {"notes": ["By Löwdin's projections, Mn1's d orbitals hold 5.63 electrons, and dxy + dx²−y² − (dxz + dyz)/2 − dz² is −0.02, with z along the axis of Vzz; Mn2's d orbitals hold 6.03 electrons, and dxy + dx²−y² − (dxz + dyz)/2 − dz² is −0.03, with z along the axis of Vzz. These counts move charge from anions to cations, so they compare only between sites with like neighbours, and to about 0.03 electron. A positive imbalance makes Vzz more positive, but uneven p orbitals, which aren't counted, often outweigh it.", "At Hf1, Hf2, Hf3 and Ni, a coarser mesh of k-points may change the gradient by up to a quarter, or by 0.04 × 10²¹ V/m² where it is small.", "The remaining notes are on the crystal's structure and ground state.", "The magnetic order is undecided, since the lowest states are too close to rank with confidence."]}, "run_times": {"this_property": ["Our DFT code, r²SCAN single point with electric field gradients, 2 runs (20 atoms, spin-polarised): 1.9 min (242 k-points) and 5.8 min (578 k-points) on 16 vCPUs.", "Our DFT code, r²SCAN single point (20 atoms, 256 k-points, spin-polarised): 78 s on 16 vCPUs (AMD EPYC).", "Together these used 2.4 vCPU-hours."]}}